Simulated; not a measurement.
{"formula": "CaPdPb", "space_group": "P-62m", "property": "relaxed structure and formation energy", "method": {"name": "r²SCAN", "program": "dft", "known_error": "On alloys and other crystals with few anions or none in our tests, it missed measured formation enthalpies by 0.05 eV per atom and volumes by 1.5% on average. Its competing phases and elements may have used one too. Put on one zero, their energies agreed within 0.13 meV per atom in nine of ten, but about one magnetic run in fifty ended in another state."}, "notes": ["The values with spin–orbit coupling rest on a further run, with no atom moved. All the others leave it out.", "The hull is built from a list of measured and predicted phases of these elements, in the same method. Most of those were relaxed by a learned potential and then loosely by DFT, which in a few left the potential's cell as it was.", "In our tests the cohesive energies of 22 transition metals missed by 0.4 eV per atom on average, and a compound carries its elements' errors in proportion.", "Without spin–orbit coupling, which lowers free atoms of Tl, Pb, Bi and Po, the cohesive energy is too high.", "The states at the Fermi level are averaged over about 0.1 eV.", "A label such as Pd1 counts that element's sites, in the structure's order.", "The formation energy is relative to fcc Ca, fcc Pd (ferromagnetic in r²SCAN, unlike the real metal; the moments lower that metal by about 10 meV per Pd atom) and fcc Pb.", "A real form can lie above another if it is made at high pressure or temperature. DFT can also misrank two forms, as r²SCAN puts rutile above anatase, and hcp Co above bcc."], "structure": {"cell": {"a": 7.925, "c": 3.842}, "sites": [["Ca", "3f", 0.3977, 0, 0], ["Pd", "1a", 0, 0, 0], ["Pd", "2d", "1/3", "2/3", 0.5], ["Pb", "3g", 0.7283, 0, 0.5]], "relaxed_in": "r²SCAN", "before_relaxation": {"source": "a measured one from the Crystallography Open Database", "space_group": "P-62m", "cell": {"a": 7.845, "c": 3.883}, "sites": [["Ca", "3f", 0.395, 0, 0], ["Pd", "1a", 0, 0, 0], ["Pd", "2d", "1/3", "2/3", 0.5], ["Pb", "3g", 0.7399, 0, 0.5]]}}, "values": {"formation_energy_eV_per_atom": -0.691, "energy_above_hull_meV_per_atom": 6, "cohesive_energy_eV_per_atom": 3.69, "band_gap_eV": 0.0, "states_at_fermi_level_per_eV_per_atom": 0.48, "unenhanced_sommerfeld_coefficient_mJ_per_K2_per_mol_of_atoms": 1.13, "density_g_per_cm3": 8.43, "volume_Å3_per_atom": 23.22, "magnetic_order": "none", "formation_energy_with_spin_orbit_eV_per_atom": -0.694, "band_gap_with_spin_orbit_eV": 0.0, "states_at_fermi_level_with_spin_orbit_per_eV_per_atom": 0.41, "dimensions_of_bonding": 3, "is_polar": false, "nearest_neighbours_Å": {"Pd–Pb": 2.89, "Ca–Pd": 3.1}, "neighbours": {"Ca": "5 Pd (4 at 3.10 and 1 at 3.15 Å) and 6 Pb (2 at 3.25 and 4 at 3.39 Å)", "Pd1": "6 Pb at 2.89 Å and 3 Ca at 3.15 Å", "Pd2": "3 Pb at 2.92 Å and 6 Ca at 3.10 Å", "Pb": "4 Pd (2 at 2.89 and 2 at 2.92 Å) and 6 Ca (2 at 3.25 and 4 at 3.39 Å)"}, "shortest_distances_of_other_pairs_Å": {"Pb–Pb": 3.73, "Ca–Ca": 3.84, "Pd–Pd": 3.84}, "lowest_mixture_of_other_formulas": [{"formula": "Ca4Pd4Pb3", "space_group": "C2/c", "share_of_atoms": 0.733, "formation_energy_eV_per_atom": -0.691, "structure_is_by_analogy": true}, {"formula": "CaPdPb2", "space_group": "Cmcm", "share_of_atoms": 0.267, "formation_energy_eV_per_atom": -0.558, "structure_is_by_analogy": true}], "energy_above_that_mixture_meV_per_atom": -36}, "measured": ["Measured at an unlisted temperature: a = 7.845 Å and c = 3.883 Å (Iandelli, Journal of Alloys and Compounds 203, 137, 1994; COD 1527554). The relaxed volume is 1.0% larger. In the measured cell, the relaxed fractional coordinates put every atom within 0.10 Å of its measured place.", "Measured: volume 23.00 Å³/atom (diffraction)."], "notes_on_the_results": {"notes": ["DFT reaches this structure both by itself and after a learned potential has taken the relaxation's first steps. No distortion of lower symmetry was looked for, except any that an order of spins or orbitals brings, so the crystal may be unstable against one.", "The crystal lies 6 meV per atom above another structure of this formula, one from the Materials Project in space group Pnma. That structure has a formation energy of −0.697 eV per atom and 23.8 Å³ per atom, and is listed with 12 atoms in its primitive cell. On its own mesh of k-points, that structure's gap is zero in r²SCAN. The Materials Project or the COD lists a sample in that space group.", "No lower state came from starting with parallel or opposed spins."]}, "run_times": {"relaxation_and_ground_state": ["The learned potential PET-MAD, first guess at the structure, which DFT may not use (9 atoms): 13 s on 4 vCPUs (Intel Xeon).", "r²SCAN single point, 10 runs (9 atoms): from 10 s (225 k-points, light settings) to 42 s (225 k-points, spin-polarised, light settings) on 4 vCPUs (AMD EPYC), summing to 3.7 min.", "r²SCAN single point, 4 runs (18 atoms, spin-polarised, light settings): from 16 s (5×5×5 k-mesh) to 51 s (162 k-points) on 16 vCPUs (AMD EPYC), summing to 2.2 min.", "r²SCAN relaxation, 3 runs (9 atoms): from 24 s (112 k-points, 6 steps) to 50 s (225 k-points, 12 steps) on 4 vCPUs (AMD EPYC), summing to 1.7 min.", "r²SCAN relaxation (9 atoms, 637 k-points, 7 steps): 27 s on 16 vCPUs (AMD EPYC).", "r²SCAN single point with band energies (9 atoms, 250 k-points, bands at 128 k-points): 17 s on 16 vCPUs (AMD EPYC).", "r²SCAN single point with density of states (9 atoms, 128 k-points, 1,024-point k-mesh for the density of states): 33 s on 4 vCPUs (AMD EPYC).", "r²SCAN+SOC single point with density of states (9 atoms, 128 k-points, 1,024-point k-mesh for the density of states): 40 s on 16 vCPUs (AMD EPYC).", "Together these used 82 vCPU-minutes."]}}